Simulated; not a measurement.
{"formula": "SrLaMgTaO6", "space_group": "Pc", "property": "elastic stiffness", "method": {"name": "r²SCAN, from the stresses under strains of about 1% with the atoms relaxed, at 0 K", "program": "dft", "known_error": "In our tests of r²SCAN on semiconductors and insulators without moments, the bulk modulus was typically 6% from the measured one (167 crystals), and the shear modulus 4%, mostly too high (57)."}, "notes": ["The constants are the independent ones, in Voigt's notation, with x along a and y in the plane of a and b.", "The first three moduli are a polycrystal's, as Hill's means of Reuss's and Voigt's bounds, and they give the sound speeds and the Debye temperature. The hydrostatic bulk modulus is a single crystal's, in the limit of zero pressure. The minimum conductivity is Cahill's estimate of what vibrations alone would carry in the same solid fully disordered, at high temperature, and isn't the crystal's.", "An elastically stable crystal can still have unstable vibrations.", "The values leave out spin–orbit coupling.", "The remaining notes are on the crystal's structure and ground state.", "In a wide-gap oxide of Ti, V, Nb, Ta, Mo or W, the gap in r²SCAN is typically 0 to 15% below the measured edge of absorption, by our tests."], "structure": {"cell": {"a": 5.629, "b": 5.666, "c": 9.751, "beta": 125.24}, "sites": [["Sr", "2a", 0, 0.2248, 0], ["La", "2a", 0.4856, 0.2854, 0.4982], ["Mg", "2a", 0.2448, 0.248, 0.7501], ["Ta", "2a", 0.7448, 0.247, 0.2497], ["O", "2a", 0.0004, 0.4804, 0.7882], ["O", "2a", 0.068, 0.0427, 0.2914], ["O", "2a", 0.4407, 0.4652, 0.2169], ["O", "2a", 0.5013, 0.0345, 0.7092], ["O", "2a", 0.5651, 0.2691, 0.0067], ["O", "2a", 0.9074, 0.2355, 0.4943]], "relaxed_in": "r²SCAN", "starting_structure": "a calculated one from the Materials Project"}, "values": {"bulk_modulus_GPa": 149, "shear_modulus_GPa": 83.0, "young_modulus_GPa": 210, "poisson_ratio": 0.27, "elastically_stable": true, "elastic_constants_GPa": {"C11": 276, "C12": 92.9, "C13": 112, "C22": 234, "C23": 90.7, "C33": 249, "C44": 99.0, "C55": 94.1, "C66": 71.6, "C15": 2.6, "C25": 0.2, "C35": -0.7, "C46": 1.8}, "density_g_per_cm3": 6.9, "hydrostatic_bulk_modulus_GPa": 149, "bulk_modulus_bounds_GPa": [149, 150], "shear_modulus_bounds_GPa": [82.2, 83.8], "universal_anisotropy_index": 0.11, "bulk_over_shear_modulus": 1.8, "young_moduli_along_x_y_z_GPa": [212, 189, 190], "linear_compressibilities_along_x_y_z_per_TPa": [1.82, 2.69, 2.21], "longitudinal_sound_speed_km_per_s": 6.14, "transverse_sound_speed_km_per_s": 3.47, "mean_sound_speed_km_per_s": 3.86, "debye_temperature_K": 492, "minimum_lattice_thermal_conductivity_W_per_m_K": 1.3}, "ground_state": {"method": "r²SCAN", "program": "dft", "energy_above_hull_meV_per_atom": 0, "magnetic_order": "none"}, "run_times": {"this_property": ["r²SCAN relaxation in a fixed cell for the elastic constants, 9 runs (20 atoms, 72 k-points): from 39 s (2 steps) to 6.6 min (5 steps) on 4 vCPUs, summing to 22 min."]}}